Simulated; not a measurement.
{"property": "binding energies and charge levels of a defect pair", "host": "zinc-blende ZnSe", "formula": "ZnSe", "space_group": "F-43m", "defect": "N on a site of Se next to a vacancy of Se", "symbol": "N_Se–v_Se", "method": "The defects' values and the gaps are calculated by DFT, and not measured. The main ones are the hybrid HSE06's, with r²SCAN's beside them where those were obtained. The program is the DFT code (and for some runs version 0.2.0), a plane-wave PAW code, at 420 eV, with one mean-value k-point in each supercell. In every functional the cell is held at r²SCAN's lattice, and the host's sites and the distances between them are r²SCAN's. At each charge r²SCAN relaxed many starts in the small cell (sites, bonds made or broken, spins and random moves), and the best of those in the main cell. HSE06 then relaxed the best few at the charges that might be stable, with further starts where a carrier might settle on one atom. Charged cells have Kumagai and Oba's correction (Phys. Rev. B 89, 195205), by our own code, with the static permittivity. Band edges are the perfect crystal's in the same functional, a hybrid's from a coarse mesh plus r²SCAN's change to a fine one, and they aren't shifted to the measured gap. As a check of the size, r²SCAN's lowest structures were relaxed again in the large cell. There is no spin–orbit coupling, dispersion term or vibrational energy. Each run's spin is collinear and fixed. Open shells with no net spin were tried only on dangling bonds in a covalent crystal, or where some moments had turned over by themselves. Holes on separate anions were mostly tried only with parallel spins, so their net spin is undecided.", "known_error": "Against 60 measured levels of pairs, most of them in Si and none a deep one in an oxide, this method's HSE06 missed by 0.09 eV on average and by at most 0.42, so close levels or spins may be in the wrong order, and 14 of the 60 came out metastable or at or beyond a band's edge. Against 18 measured binding energies HSE06 missed by 0.21 eV on average and by at most 0.74, nearly always binding too strongly. Other functionals' values weren't checked against measurements. Levels in wide-gap oxides and nitrides are probably less sure, since they move with the share of exact exchange. The large cell moved about 95% of r²SCAN's levels and bindings by 0.09 eV or less, though it tends to move a layered host's further. Searching 61 defects again, with three times the random moves, found a lower state in HSE06 for 5 of them, by 0.2 to 0.5 eV, and at 7 of 183 stable charges.", "definitions": "The two parts are nearest neighbours of their kinds of site, and an interstitial lies beside its partner or on an atom beside it. A binding energy is the separate parts' energy less the pair's, so it's positive where they attract. At a fixed charge the parts share it in the cheapest way that their counted states allow, which may leave a hole (h⁺) or an electron (e⁻) to the crystal. At a given Fermi level each has its own stable charge, and electrons come and go at that level. A neutral defect is the lowest of its neutral state and its charged ones with their carriers given to the crystal, at the band's edge or self-trapped. Each charge has the lowest sites, shape and spin that were found for it, so a level may join states on unlike sites. Levels are thermodynamic. Stable charges, structures and unlabelled values are HSE06's. A level at or just beyond an edge is of a localised state, and may lie inside the real gap, above all where HSE06's is too narrow. Another functional's values are for the same charges, from its own valence band, and may lie outside its own gap. They're left out where no such state was obtained in it, or its lowest isn't counted. A state isn't counted if a carrier has over 30% of its weight spread on the far half of the atoms, so shallow, hydrogen-like levels are missing, and such a donor or acceptor shows as charged across the gap. Nor is one in which the host breaks down at an extreme charge, by joining its anions with more holes than the parts bring or by further atoms leaving their sites, though most that have a milder charge's shape do count, as do most pairs with v_O at +2. Such states weren't searched in full. A state's energy is its cell's less the perfect cell's, with its electrons exchanged at the valence band's top and no reservoir for its atoms. Its nearest atoms are in Å from its middle. An atom's moment is the spin in its share of the cell, which can be a neighbour's dangling bond's. A small v is a vacancy.", "notes_with_values_in_HSE06_unless_they_name_another_method": [], "band_gap_eV": {"HSE06": 2.42, "r2SCAN": 1.87}, "binding_energies": {"at_fixed_charge": [{"reaction": "N_Se(-1) + v_Se(+2) → N_Se–v_Se(+1)", "binding_eV": {"HSE06": 0.87, "r2SCAN": 0.84, "r2SCAN_in_the_large_cell": 0.83}}, {"reaction": "N_Se(-1) + v_Se(0) → N_Se–v_Se(-1)", "binding_eV": {"HSE06": 0.3, "r2SCAN": 0.3, "r2SCAN_in_the_large_cell": 0.32}}], "by_fermi_level_in_HSE06": [{"fermi_level": "the valence band's top", "reaction": "N_Se(-1) + v_Se(+2) → N_Se–v_Se(+1)", "binding_eV": {"HSE06": 0.87}}, {"fermi_level": "mid-gap", "reaction": "N_Se(-1) + v_Se(+2) → N_Se–v_Se(+1)", "binding_eV": {"HSE06": 0.87}}, {"fermi_level": "the conduction band's bottom", "reaction": "N_Se(-1) + v_Se(0) → N_Se–v_Se(-1)", "binding_eV": {"HSE06": 0.3}}], "between_neutral_defects_in_HSE06": {"binding_eV": {"HSE06": 1.49}, "with_their_carriers_in_the_crystal": ["N_Se(-1)"]}}, "stable_charges_in_HSE06": [1, -1], "charge_transition_levels": [{"transition": "(+1/-1)", "above_valence_band_eV": {"HSE06": 1.69, "r2SCAN": 1.32, "r2SCAN_in_the_large_cell": 1.3}, "below_conduction_band_in_HSE06_eV": 0.72}], "levels_of_metastable_charges_between": [{"transition": "(+1/0)", "above_valence_band_eV": {"HSE06": 2.2, "r2SCAN": 1.8}, "below_conduction_band_in_HSE06_eV": 0.22}, {"transition": "(0/-1)", "above_valence_band_eV": {"HSE06": 1.19, "r2SCAN": 0.84}, "below_conduction_band_in_HSE06_eV": 1.23}], "parts_alone": {"N_Se": {"stable_charges_in_HSE06": [-1], "charge_transition_levels": []}, "v_Se": {"stable_charges_in_HSE06": [2, 0], "charge_transition_levels": [{"transition": "(+2/0)", "above_valence_band_eV": {"HSE06": 1.41, "r2SCAN": 1.05, "r2SCAN_in_the_large_cell": 1.04}, "below_conduction_band_in_HSE06_eV": 1.01}], "levels_of_metastable_charges_between": [{"transition": "(+2/+1)", "above_valence_band_eV": {"HSE06": 1.88, "r2SCAN": 1.5, "r2SCAN_in_the_large_cell": 1.51}, "below_conduction_band_in_HSE06_eV": 0.53}, {"transition": "(+1/0)", "above_valence_band_eV": {"HSE06": 0.93, "r2SCAN": 0.59, "r2SCAN_in_the_large_cell": 0.58}, "below_conduction_band_in_HSE06_eV": 1.49}], "levels_at_or_just_beyond_an_edge_in_HSE06": [{"transition": "(0/-2)", "above_valence_band_eV": {"HSE06": 2.42, "r2SCAN": 1.94, "r2SCAN_in_the_large_cell": 1.94}, "below_conduction_band_in_HSE06_eV": 0.0}]}}, "states": [{"method": "HSE06", "charge": 3, "stable_for_fermi_levels_eV": null, "net_spin_μB": 0, "structure": "One Se lies between the sites, with 1 N at 1.96 Å and 5 Zn at 2.39 to 3.08 Å. One N lies between the sites, with 1 Se at 1.96 Å and 3 Zn at 1.97 to 2.10 Å. A 4-fold site of Se is empty, 2.18 Å from the Se and 3.13 Å from the N. A 4-fold site of Se is empty, 3.07 Å from the Se and 1.11 Å from the N. A 4-fold site of Se is empty, 2.10 Å from the Se and 3.12 Å from the N. Those two atoms are 1.96 Å apart.", "energy_eV": {"HSE06": 10562.37}, "of_which_Kumagai_Oba_correction_eV": 0.728}, {"method": "HSE06", "charge": 2, "stable_for_fermi_levels_eV": null, "net_spin_μB": 1, "structure": "One N lies 0.41 Å from a 4-fold site of Se, with 3 Zn at 1.93 to 1.98 Å. A 4-fold site of Se is empty, 3.70 Å from the N. Its largest moments, in μB, are 0.89 on N.", "energy_eV": {"HSE06": 10561.744}, "of_which_Kumagai_Oba_correction_eV": 0.254}, {"method": "HSE06", "charge": 1, "stable_for_fermi_levels_eV": [0.0, 1.69], "net_spin_μB": 0, "structure": "One N lies on a 4-fold site of Se, with 4 Zn at 1.91 to 1.99 Å. A 4-fold site of Se is empty, 4.12 Å from the N.", "energy_eV": {"HSE06": 10560.993}, "of_which_Kumagai_Oba_correction_eV": 0.012, "nearest_atoms": ["N 0.01 1.46 -1.46", "Zn 1.41 0.54 -0.54", "Zn -1.09 0.29 -2.58", "Zn -1.09 2.58 -0.30", "Zn 1.12 2.63 -2.63", "Zn -1.77 0.31 3.18", "Zn -1.77 -3.18 -0.31", "Zn 1.74 -3.22 3.22"]}, {"method": "HSE06", "charge": 0, "stable_for_fermi_levels_eV": null, "net_spin_μB": 1, "structure": "One N lies on a 4-fold site of Se, with 4 Zn at 1.91 to 1.98 Å. A 4-fold site of Se is empty, 4.09 Å from the N. Its largest moments, in μB, are 0.40 on Zn, 0.13 on Zn and 0.12 on Zn.", "energy_eV": {"HSE06": 10563.189}, "of_which_Kumagai_Oba_correction_eV": 0}, {"method": "HSE06", "charge": -1, "stable_for_fermi_levels_eV": [1.69, 2.42], "net_spin_μB": 0, "structure": "One N lies on a 4-fold site of Se, with 4 Zn at 1.91 to 1.98 Å. A 4-fold site of Se is empty, 4.09 Å from the N. Of the host's other atoms, these have drawn together: Zn–Zn from 4.01 to 2.91 Å and Zn–Zn from 4.01 to 2.91 Å.", "energy_eV": {"HSE06": 10564.38}, "of_which_Kumagai_Oba_correction_eV": 0.215, "nearest_atoms": ["N 0.01 1.45 -1.45", "Zn 0.87 -2.56 2.56", "Zn -1.17 -0.48 2.59", "Zn -1.17 -2.59 0.48", "Zn 1.39 0.51 -0.51", "Zn -1.12 0.24 -2.51", "Zn -1.13 2.51 -0.24", "Zn 1.10 2.61 -2.61"]}], "search": {"charges_tried": [-3, -2, -1, 0, 1, 2, 3], "r2SCAN_relaxations_in_the_small_cell": 287, "r2SCAN_relaxations_in_the_main_cell": 46, "HSE06_relaxations": 13}, "host_crystal": {"lattice": "relaxed in r²SCAN", "primitive_cell_Å": ["2.8330 -2.8330 0.0000", "-2.8330 0.0000 -2.8330", "2.8330 2.8330 0.0000"], "atoms_Å": ["Zn 0.0000 0.0000 0.0000", "Se 1.4165 -1.4165 -1.4165"], "static_permittivity_in_r2SCAN_xx_yy_zz": [9.5, 9.5, 9.5], "supercells": {"small": {"atoms": 64, "nearest_image_Å": 11.3}, "main": {"atoms": 216, "nearest_image_Å": 17.0, "matrix": [[-3, 0, 3], [-3, 0, -3], [-3, -6, -3]], "k_point": [0.23, -0.23, -0.25]}, "large": {"atoms": 440, "nearest_image_Å": 23.7}}}, "run_times": ["search of many r²SCAN relaxations, four at a time, in the small cell, 12 runs (63 to 64 atoms): 701 to 2,149 s each on 16 vCPUs (AMD EPYC).", "r²SCAN relaxation, in the main cell: 73 s on 32 vCPUs (AMD EPYC).", "r²SCAN relaxation, in the main cell, 47 runs: 6 to 31 s each on one H100.", "HSE06 band edges, in the primitive cell (2 atoms): 11 s on 32 vCPUs (AMD EPYC).", "r²SCAN band edges, in the primitive cell, 2 runs (2 atoms): 5 to 31 s each on 32 vCPUs (AMD EPYC).", "HSE06 relaxation, in the main cell, 14 runs: 16 to 45 s each on one H100.", "r²SCAN relaxation, in the large cell, 3 runs: 13 to 16 s each on one H100."]}